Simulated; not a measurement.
{"formula": "Y3Mg2Au3In", "space_group": "Amm2", "property": "surface energy and work function", "of": {"face": "(0 1 1)", "terminations": ["Y, with Y at 1.17 Å and Au at 1.65 Å beneath it as cut", "Au, with Mg at 0.50 Å beneath it as cut"]}, "method": {"name": "r²SCAN on a slab", "program": "dft", "known_error": "In our r²SCAN tests, work functions were 0.2 eV too low on average and up to 0.7 (37 faces of 16 crystals), and five elements' mean surface energies within 21% of measurement; compounds' are untested."}, "notes": ["The surface stress is rough: in our test on one face of a metal, it went from 0.8 to 1.9 N/m with the mesh and the thickness.", "The cut breaks 19.5 Y–Mg (3.31 to 3.42 Å), 16.2 Y–Au (3.06 to 3.09 Å), 3.2 Au–In (2.97 Å) and 3.2 Mg–Au (2.90 Å) bonds per nm², for the two new faces together.", "The slab's two sides differ, so its energy and stress are their means, and any pair of numbers is in the order of the terminations.", "The slab is bare and stoichiometric. A learned potential (PET-OMat) chose its cut and starting positions, from which r²SCAN relaxed it, with its middle held. A reconstruction may have been missed, and no other thickness was tried.", "The values leave out spin–orbit coupling."], "structure": {"cell": {"a": 4.048, "b": 13.144, "c": 7.668}, "sites": [["Y", "2a", 0, 0, 0], ["Y", "4d", 0, 0.2027, 0.3788], ["Mg", "4e", 0.5, 0.1241, 0.7093], ["Au", "2a", 0, 0, 0.6012], ["Au", "4e", 0.5, 0.1699, 0.0791], ["In", "2b", 0.5, 0, 0.3348]], "relaxed_in": "r²SCAN", "starting_structure": "a guess, made by putting other elements into another crystal's structure, and relaxing or resizing it with learned potentials", "slab": {"atoms": 18, "thickness_A": 13.2, "surface_cell": {"a": 4.05, "b": 7.61, "gamma": 90.0}}}, "values": {"mean_surface_energy_J_per_m2": 1.21, "work_function_eV": [2.8, 3.53], "mean_tensile_surface_stress_averaged_over_directions_N_per_m": 0.6, "outer_atoms_move_out_from_slab_middle_A": [{"Y": -0.25}, {"Au": -0.26}]}, "ground_state": {"method": "r²SCAN", "program": "dft", "energy_above_hull_meV_per_atom": 0, "magnetic_order": "none"}, "notes_on_the_results": {"notes": ["Another cut of this face gives 1.24 J/m², as the mean of its two sides."]}, "run_times": {"this_property": ["The learned potential PET-OMat, first guess at the structure, which DFT may not use (9 atoms): 11 s on 4 vCPUs (AMD EPYC).", "The learned potential PET-OMat, screening and relaxations of candidate slabs, 3 runs (at most 112 atoms): from 30 s (1 face) to 3.2 min (12 faces) on 16 vCPUs, summing to 4.8 min.", "r²SCAN relaxation in a fixed cell, 6 runs (cell with vacuum): from 34 s (18 atoms, 45 k-points, 4 steps) to 12 min (72 atoms, 15 k-points, 6 steps) on 16 vCPUs (Intel Xeon), summing to 20 min.", "r²SCAN single point, 11 runs: from 41 s (9 atoms, 1,120 k-points) to 7.7 min (72 atoms, 28 k-points, cell with vacuum) on 16 vCPUs (Intel Xeon), summing to 26 min.", "Together these used 13 vCPU-hours.", "These runs were for 6 cuts of its faces together."]}}